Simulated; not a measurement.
{"formula": "Ca3In2Ga9", "space_group": "Immm", "property": "orbital make-up of the electronic states", "method": {"name": "r²SCAN, with Löwdin's projections of the states", "program": "our DFT code", "known_error": "In our tests on 61 crystals, our DFT code and VASP agreed within 0.05 eV on a centre and 1 point on a share nine times in ten, but another choice of orbitals often changes a share by 10 to 60% of itself, and typically moves a centre by 0.1 eV, or by 0.3 for an early metal's d and 0.7 for a metal's p."}, "notes": ["Our DFT code projects the states on free atoms' orbitals, made orthogonal by Löwdin's method, and our own script averages over energy, so counts and shares are approximate.", "A shell's centre is the mean energy of the middle 80% of its filled states, over all its element's atoms, and its marks are the means around their 10% and 90% points. Its count includes its share of the bonds, so a formally empty shell has one too.", "Energies are from the Fermi level, and states are counted down to −17 eV. A shell may have gaps between its marks, so its centre is a mean and needn't be a level. Weight in a distant band can pull a mark far out, and the centre too.", "Densities of states are of both spins, and are converged to about 5%, except beside narrow peaks and in dips. Those at the Fermi level are averaged over about 0.1 eV, so beside a steep edge they take in its tail.", "The rest of the states lies in shells that aren't named, such as most elements' outer s, or in no orbital, as between the atoms. Most metals' empty p shells aren't projected on, so their neighbours' counts and shares take in part of that weight.", "The empty d shell of Ca is projected on for the shares, and not for the counts.", "The d shell of Ca is wide enough to take in part of the neighbours' states, so its weight at the Fermi level can be too high.", "These states are calculated without spin–orbit coupling, which would split In 5p."], "structure": {"cell": {"a": 4.277, "b": 10.26, "c": 13.408}, "sites": [["Ca", "2a", 0, 0, 0], ["Ca", "4i", 0, 0, 0.3158], ["In", "4h", 0, 0.2122, 0.5], ["Ga", "2d", 0.5, 0, 0.5], ["Ga", "8l", 0, 0.2683, 0.157], ["Ga", "8l", 0, 0.378, 0.3345]], "relaxed_in": "r²SCAN", "starting_structure": "a calculated one from the Alexandria database"}, "values": {"filled_shells": {"In 5s": {"electrons_per_atom": 1.1, "centre_eV": -5.44, "lower_mark_eV": -9.5, "upper_mark_eV": -1.0}, "In 5p": {"electrons_per_atom": 2.0, "centre_eV": -3.77, "lower_mark_eV": -8.5, "upper_mark_eV": -0.7}, "Ga 4s": {"electrons_per_atom": 1.2, "centre_eV": -6.36, "lower_mark_eV": -9.9, "upper_mark_eV": -1.7}, "Ga 4p": {"electrons_per_atom": 2.3, "centre_eV": -3.43, "lower_mark_eV": -8.1, "upper_mark_eV": -0.8}}, "states_at_the_fermi_level_per_eV_per_atom": 0.34, "mean_states_per_eV_per_atom_in_ranges_from_the_fermi_level": {"−1.5 to 0 eV": 0.34, "−0.3 to 0 eV": 0.33, "0 to 0.3 eV": 0.33, "0 to 1.5 eV": 0.36}, "shares_at_the_fermi_level_percent": {"Ga 4p": 48, "Ca 3d": 19, "Ga 4s": 14, "In 5p": 11, "In 5s": 4, "the rest": 4}, "states_at_the_fermi_level_per_eV_per_atom_of_its_element": {"Ca 3d": 0.3, "In 5s": 0.09, "In 5p": 0.27, "Ga 4s": 0.076, "Ga 4p": 0.25}}, "ground_state": {"method": "r²SCAN", "program": "our DFT code", "energy_above_hull_meV_per_atom": 55, "magnetic_order": "none"}, "notes_on_the_results": {"notes": ["Within 1.5 eV of the Fermi level the density of states, per eV and atom and averaged over about 0.1 eV, is highest (0.47) at the upper end of that range. Within 1.5 eV of the Fermi level it is lowest (0.26) at +0.40 eV."]}, "run_times": {"this_property": ["Our DFT code, r²SCAN single point with density of states, 2 runs (14 atoms, 9×9×9 k-mesh, 17×17×17 k-mesh for the density of states): 3.2 to 3.8 min each on 16 vCPUs (Intel Xeon).", "Of these, the runs added for the analysis of the shells (methods run: r²SCAN) used 61 vCPU-minutes.", "Of these, the runs added for the analysis of the Fermi level (methods run: r²SCAN) used 51 vCPU-minutes.", "A calculation may also rest on runs that weren't added for it."]}}